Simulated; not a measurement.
{"formula": "RbScGeSe3", "space_group": "P2_1/m", "property": "electric field gradients and quadrupole couplings", "method": {"name": "r²SCAN+rVV10", "program": "dft", "known_error": "In our tests on 74 crystals, 83 quadrupole couplings of various elements lay typically 10% from the measured ones, and within 25% four times in five, though small ones can be far off."}, "notes": ["The gradients are for atoms at rest. Vzz is the tensor's principal value of largest size. A coupling is the size of eQVzz/h, for the isotope's tabulated quadrupole moment Q (Stone, IAEA, INDC(NDS)-0833, 2021). A site's number counts its element's sites in the structure's order.", "The remaining notes are on the crystal's structure and ground state.", "The gap in r²SCAN+rVV10 is typically 20 to 30% too narrow, by our tests."], "structure": {"cell": {"a": 8.657, "b": 3.894, "c": 10.788, "beta": 111.7}, "sites": [["Rb", "2e", 0.2246, 0.25, 0.2715], ["Sc", "2e", 0.6282, 0.25, 0.1537], ["Ge", "2e", 0.1284, 0.25, 0.5581], ["Se", "2e", 0.1309, 0.25, 0.7846], ["Se", "2e", 0.6013, 0.25, 0.8998], ["Se", "2e", 0.6635, 0.25, 0.4185]], "relaxed_in": "r²SCAN+rVV10", "starting_structure": "a calculated one from the Open Quantum Materials Database"}, "values": {"sites": {"Rb": {"Vzz_1e21_V_per_m2": -4.14, "asymmetry": 0.45, "isotope": "87Rb", "quadrupole_coupling_size_MHz": 13.4, "highest_NQR_line_MHz": 6.9}, "Sc": {"Vzz_1e21_V_per_m2": -0.29, "asymmetry": 0.6, "Vzz_axis": "at 48° to its shortest bond (to Se)", "isotope": "45Sc", "quadrupole_coupling_size_MHz": 1.54, "highest_NQR_line_MHz": 0.318}, "Ge": {"Vzz_1e21_V_per_m2": -7.79, "asymmetry": 0.35, "isotope": "73Ge", "quadrupole_coupling_size_MHz": 36.9, "highest_NQR_line_MHz": 6.09}, "Se1": {"Vzz_1e21_V_per_m2": 24.2, "asymmetry": 0.03}, "Se2": {"Vzz_1e21_V_per_m2": 0.73, "asymmetry": 0.74}, "Se3": {"Vzz_1e21_V_per_m2": -18.0, "asymmetry": 0.74}}}, "ground_state": {"method": "r²SCAN+rVV10", "program": "dft", "energy_above_hull_meV_per_atom": 5, "magnetic_order": "none"}, "run_times": {"this_property": ["r²SCAN+rVV10 single point with electric field gradients (12 atoms, 120 k-points): 20 s on 16 vCPUs (Intel Xeon)."]}}